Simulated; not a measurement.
{"formula": "Sr3Cr2MoO9", "space_group": "P-3m1", "property": "surface energy and band edges", "of": {"face": "(1 0 -1 1)", "terminations": ["SrO, with CrO2 at 0.68 Å, SrO at 1.35 Å and MoO2 at 1.95 Å beneath it as cut", "CrO2, with SrO at 0.67 Å and MoO2 at 1.27 Å beneath it as cut"]}, "method": {"name": "r²SCAN+U (U = 1 eV on Cr and 2.7 eV on Mo) on a slab, with HSE06 for the band edges that are marked so", "program": "dft", "known_error": "Magnets with a gap are untested, and on ten faces of other crystals ionisation energies were on average 0.8 eV too low in r²SCAN and 0.4 eV off in HSE06, and up to 1.7 and 1.1 too low. No slab in those tests had a U."}, "notes": ["The slab was started in the crystal's magnetic order, and no other was tried at the face.", "The band edges are the crystal's own, and leave out the face's states in the gap, which either side may hold.", "The moments are sizes, for each element's outermost atoms, however deep those lie. Each is within a sphere whose radius is about 0.4 of its atom's shortest bond, so a change in that bond at the face changes the value by that alone.", "The cut breaks 26.3 Sr–O (2.64 to 2.88 Å) and 11.0 Cr–O (1.93 to 2.01 Å) bonds per nm², for the two new faces together.", "The slab's two sides differ, so its energy and stress are their means, and any pair of numbers is in the order of the terminations.", "With a U, the d or f electrons at a face may have several states, and no other was sought.", "The slab is bare and stoichiometric. A learned potential (PET-OMat) chose its cut and starting positions, from which r²SCAN+U relaxed it, with its middle held. A reconstruction may have been missed.", "The remaining notes are on the crystal's structure and ground state.", "In our tests on oxides, the gap in r²SCAN with a U missed measured ones by 0.5 eV on average, and was about as often too wide as too narrow.", "r²SCAN+U can choose the wrong magnetic order, or give one to a crystal that really has none."], "caution": "Some of these results are doubtful; see the notes after them.", "values": {"mean_surface_energy_J_per_m2": 1.48, "ionisation_energy_eV": [4.32, 4.91], "electron_affinity_eV": [2.88, 3.47], "ionisation_energy_hse06_eV": [5.22, 5.62], "electron_affinity_hse06_eV": [2.81, 3.21], "filled_surface_states_above_valence_top_eV": 0.85, "mean_tensile_surface_stress_averaged_over_directions_N_per_m": -0.5, "outer_atoms_move_out_from_slab_middle_A": [{"O": 0.52, "Sr": -0.11}, {"O": -0.1, "Cr": -0.35}], "moment_within_spheres_of_topmost_atoms_μB": [{"Cr": 1.95}, {"Cr": 2.01}], "their_moment_within_spheres_in_the_crystal_μB": [{"Cr": 2.27}, {"Cr": 2.27}]}, "structure": {"cell": {"a": 5.507, "c": 6.773}, "sites": [["Sr", "1a", 0, 0, 0], ["Sr", "2d", "1/3", "2/3", 0.3117], ["Cr", "2d", "1/3", "2/3", 0.8397], ["Mo", "1b", 0, 0, 0.5], ["O", "3e", 0.5, 0, 0], ["O", "6i", 0.1638, 0.8362, 0.6627]], "relaxed_in": "r²SCAN+U (U = 1 eV on Cr and 2.7 eV on Mo)", "starting_structure": "a calculated one from the Alexandria database", "slab": {"atoms": 75, "thickness_A": 19.5, "surface_cell": {"a": 5.51, "b": 8.73, "gamma": 71.6}}}, "ground_state": {"method": "r²SCAN+U", "program": "dft", "energy_above_hull_meV_per_atom": 0, "magnetic_order": "antiferromagnetic"}, "notes_on_the_results": {"notes": ["Those differ slightly, which adds to the error of any difference between the runs, and can by itself fail a check.", "Another cut of this face gives 1.46 J/m²."]}, "run_times": {"this_property": ["The learned potential PET-OMat, first guess at the structure, which DFT may not use (15 atoms): 8 s on 4 vCPUs (AMD EPYC).", "The learned potential PET-OMat, screening and relaxations of candidate slabs, 4 runs (at most 96 atoms): from 62 s (1 face) to 11 min (13 faces) on 16 vCPUs, summing to 21 min.", "r²SCAN+U single point, 25 runs (spin-polarised): from 19 s (45 atoms, 9 k-points, cell with vacuum) to 14 min (90 atoms, 60 k-points, cell with vacuum) on 16 vCPUs, summing to 60 min.", "r²SCAN+U single point, 3 runs (15 atoms, spin-polarised): from 28 s (4×4×4 k-mesh) to 98 s (112 k-points) on 4 vCPUs (Intel Xeon), summing to 3.1 min.", "r²SCAN+U relaxation in a fixed cell, 8 runs (spin-polarised, cell with vacuum): from 50 s (45 atoms, 9 k-points, 7 steps) to 22 min (150 atoms, 8 k-points, 9 steps) on 16 vCPUs, summing to 38 min.", "r²SCAN+U single point with band energies, 4 runs (spin-polarised, cell with vacuum): from 7.9 min (75 atoms, 36 k-points, bands at 26 k-points) to 25 min (150 atoms, 12 k-points, bands at 18 k-points) on 16 vCPUs, summing to 51 min.", "r²SCAN+U single point with band energies (15 atoms, 36 k-points, bands at 1 k-point, spin-polarised): 17 s on 4 vCPUs (Intel Xeon).", "HSE06 single point with band energies (15 atoms, 36 k-points, bands at 2 k-points, spin-polarised): 68 s on 16 vCPUs (Intel Xeon).", "HSE06 single point, 4 runs (spin-polarised, cell with vacuum): from 2.8 min (45 atoms, 9 k-points) to 8.4 min (90 atoms, 3 k-points) on 16 vCPUs, summing to 20 min.", "r²SCAN+U single point, 2 runs (45 atoms, spin-polarised, cell with vacuum): 1.9 min (16 k-points) and 3.4 min (100 k-points) on 16 vCPUs (AMD EPYC).", "Together these used 52 vCPU-hours.", "These runs were for 6 cuts of its faces together."]}}